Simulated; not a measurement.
{"step": "Ru(cod)(CO)3* → Ru(cod)(CO)2* + CO*", "covered_by": "O*, 12 in the cell, or 7.5 a nm²", "abbreviations": {"cod": "1,5-cyclooctadiene, C8H12"}, "face": "Ru(0001)", "about": "Part of a network of reactions for the thermal atomic layer deposition of Ru on itself. The slab was cut from the crystal at rev-vdW-DF2's lattice (a = 2.711, c = 4.276 Å), and is 6.4 Å thick, with its lowest 50% of atoms held. In rev-vdW-DF2's tests of this slab with Cl, CO and an adatom, a finer k-mesh than the energies' moved an energy of adsorption by up to 0.01 eV (0.5%), a wider cell (where the site was the same) by 0.01 eV (0.6%), and more held layers by 0.07 eV (3.3%), where the percentages are of those energies' mean size.", "method": "Plane-wave PAW DFT in our DFT code. rev-vdW-DF2 made the structures and vibrations, from starts that learned potentials proposed, and r²SCAN+rVV10, optB88-vdW and RPBE are single points on those structures. optB88-vdW is close kin to rev-vdW-DF2, so their agreement shows little. RPBE has no dispersion, so it binds large fragments too weakly, to the slab and to each other. A star marks what is adsorbed. Energies are electronic, with no zero-point energy unless they say so. PET-MAD ran with D3 dispersion. The slab is Ru100, with its lowest 50 atoms held, in a cell of 1.59 nm² by 25 Å, with a dipole correction. Its k-mesh is 2×2 shifted for structures and 3×3 shifted for energies, which are extrapolated from a Gaussian smearing of 0.2 eV. Each energy had a search for lower electronic states. rev-vdW-DF2's also tested for a magnet, and the other methods have spin only where it found one. In a bond or a structure the slab's atoms are marked (s) and the layer's (l), and z is from the slab's highest atom under the layer alone. Atoms count as bonded within 1.22 times the sum of their covalent radii plus 0.1 Å, and hollows of different stacking aren't told apart. Wavenumbers are with the slab held still, so by the reduced mass the stretch of a bond to one of its atoms is too low, by up to about half where that atom is much the lighter. The layer is held still too, so the stretch of a heavy atom's bond to one of its light atoms can be several times too low. The layer's copies are spectators, and whatever the equation names is added to them. Every structure has that same count, which stay whole on the slab but are arranged anew, and its energy is taken against the layer alone, as its own search arranged it, which needn't be the lowest way. What is added can squeeze the spectators into the rest of a small cell, which can cost more than on a wide face at this coverage. Only a metal atom that is added, bare or in a complex, may bond to spectators, and not if one of its ligands is their like. Any other bond to one counts as another species, and so as another step. Whether such a layer would form, or last at a process's temperature, isn't tested here. Each reactant and product is at its lowest found, in a cell of its own with the whole layer. But Ru(cod)(CO)3* was sought by landing the free molecule, so a lower form may lie behind a barrier. A path may pass through such a form, and the values still count from the given one.", "the_layer_alone_in_rev-vdW-DF2": {"copies_by_their_bonds": {"O to 3 Ru": 12}}, "search": "The learned potential PET-MAD began 18 scans and 40 guesses with the bonds half made, tried tops in 80 further arrangements of the spectators, and refined the lowest. Another search began from a low pose of Ru(cod)(CO)3* that DFT had relaxed. DFT tried only the lowest few paths, and a lower one may exist. Moves between sites, of the spectators too, are taken to be faster than the step.", "known_errors": ["Against 15 barriers of small molecules on Ru, Rh, Ir and NiAl, derived from measurements (three are those of functionals that match molecular beams, one of them RPBE), the mean absolute error was 0.41 eV (46% of the mean size) in rev-vdW-DF2, 0.50 (55%) in r²SCAN+rVV10, 0.35 (39%) in optB88-vdW and 0.16 (18%) in RPBE. On average rev-vdW-DF2 put the 7 from the gas 0.56 eV (77%) too low, the 5 splittings on the surface 0.29 eV (31%) too low and the 3 recombinations 0.28 eV (22%) too high. In rev-vdW-DF2, 29 differences between them of over 0.2 eV (0.87 on average) were 58% off, and 86% had the right sign. So rev-vdW-DF2 missed our pass mark (0.2 eV and 25%, with differences under 50% off and 85% right in sign). RPBE met it. Trends between faces are barely tested. No measured case had a halogen, a precursor or a large ligand, or was on Mo or a silicide.", "In all 26 whole reactions that were checked against tabulated enthalpies (of metal halides, carbonyls and RuO₄), all four methods put the way from the gaseous precursor to the film too far uphill, by a mean 1.6 to 1.9 eV a molecule (47% to 57% of the mean size). Their spread doesn't show this error, and how it's shared among the steps is unknown.", "That check is of clean faces. Among spectators only two values were checked, water's binding among O on Ru and CO's barrier to burning among O on Rh (with 0.44 of a layer, against the measured 0.5), and the mean absolute error was 0.18 eV (20% of the mean size) in rev-vdW-DF2, 0.33 (37%) in r²SCAN+rVV10, 0.18 (21%) in optB88-vdW and 0.27 (30%) in RPBE. These are too few for a pass.", "A lower arrangement may exist. A fragment that is no step's reactant has seldom had such a start.", "Of 161 random states and tops on covered faces, a search twice as long from another seed found one lower by over 0.1 eV for 29 (18%), by 1.12 eV at most, and only a higher one for 25. It found one for 1 of the 2 that had none.", "In 14 random cases with no spin in the narrower cells, VASP's r²SCAN+rVV10 gave the saddles' heights over their two ends within 0.008 eV of this program's on average (1.0% of their mean size), and 0.04 eV at worst."], "outcome": "The top is a saddle that was converged on DFT's forces, with a negative curvature along its mode. DFT relaxations from its two sides gave the structures before and after it. Those could stop at 0.05 eV/Å, so either may be a shelf and no true minimum.", "top_above_the_reactants_eV": {"covered": {"r²SCAN+rVV10": 0.54, "optB88-vdW": 0.36, "RPBE": 0.36}, "clean": {"rev-vdW-DF2": 0.06, "r²SCAN+rVV10": 0.07, "optB88-vdW": -0.02, "RPBE": -0.11}}, "top_above_the_free_molecule_eV": {"covered": {"r²SCAN+rVV10": -3.03, "optB88-vdW": -2.46, "RPBE": 0.24, "signs": "differ, but only by RPBE's"}, "clean": {"rev-vdW-DF2": -4.05, "r²SCAN+rVV10": -4.71, "optB88-vdW": -3.96, "RPBE": -1.45}}, "rise_of_the_top_from_the_clean_face_eV": {"r²SCAN+rVV10": 1.68, "optB88-vdW": 1.5, "RPBE": 1.69, "signs": "agree"}, "entrance": "PET-MAD pressed the molecule through the layer onto the slab and lifted it off in several ways, and DFT relaxed only the highest point of the lowest one or two, with the height of its centre held and springs that keep its bonds from stretching far, which can raise it. A point whose layer then moved by over 0.8 Å is passed over, so the easiest way in may be lower. It lay 2.2 Å from the slab, and at -0.76 eV against the free molecule in rev-vdW-DF2. So no clear barrier over the gas was seen, but the potential may hide one further in. In rev-vdW-DF2 it takes 1.4 eV/Å to hold it there, so it's on a steep slope, and the top lies elsewhere. The layer moved by up to 0.4 Å in that relaxation, so a point further in may lie higher.", "rates": {"about": "By transition-state theory, at kT/h over the highest in free energy of the top and the two sides, with no tunnelling, diffusion or count of equivalent paths. Where two fragments meet, a constant is per site, and is to be multiplied by both coverages. The adsorbate's atoms vibrate harmonically on a rigid slab, with imaginary modes and those under 50 cm⁻¹ raised to that, which understates the entropy of what is loosely bound. They leave out the layer's own vibrations and the entropy of its arrangements. The products apart have no energy here, so no rise to them is counted.", "°C": [200, 300, 400], "forward": {"rev-vdW-DF2_zero_point_change_to_the_top_eV": 0.0, "rev-vdW-DF2_prefactor_over_the_top_at_300_°C_per_s": "1.5e+13", "log10_rate_constant_per_s": {"rev-vdW-DF2": [8.4, 9.3, 9.9], "r²SCAN+rVV10": [7.4, 8.4, 9.2], "optB88-vdW": [9.3, 10.0, 10.5], "RPBE": [9.3, 10.0, 10.5], "range": [1.9, 1.6, 1.3], "range_without_RPBE": [1.9, 1.6, 1.3]}}, "from_the_gas": {"about": "Of an ideal gas that is trapped at every collision, and then either leaves or takes this step, on 15 sites a nm². It assumes a free way to where the path begins, which may be a ready hole in the layer, so the real chance may be orders of magnitude lower.", "collisions_per_site_and_s_at_10_Pa": [4700.0, 4300.0, 4000.0], "log10_chance_per_collision_if_the_way_in_is_free": {"rev-vdW-DF2": [0.0, 0.0, 0.0], "r²SCAN+rVV10": [0.0, 0.0, 0.0], "optB88-vdW": [0.0, 0.0, 0.0], "RPBE": [-10.8, -10.2, -9.8], "range": [10.8, 10.2, 9.8], "range_without_RPBE": [0.0, 0.0, 0.0]}}}, "in_rev-vdW-DF2": {"apart": {"Ru(cod)(CO)3*": "Ru to 2 Ru; C to 3 Ru; C to 2 Ru (×2); O to 1 Ru"}, "along_the_path": {"before": {"eV_against_the_top_on_the_structures_mesh": -0.02, "parting_Ru1–C22_Å": 2.2, "bonded": "Ru to 3 Ru; C to 1 Ru (×2); C to 2 Ru; O to 1 Ru (×2)"}, "top": {"eV_against_the_top_on_the_structures_mesh": 0.0, "parting_Ru1–C22_Å": 2.46, "bonded": "Ru to 3 Ru; C to 1 Ru (×2); C to 2 Ru; O to 1 Ru (×2)"}, "after": {"eV_against_the_top_on_the_structures_mesh": -0.25, "parting_Ru1–C22_Å": 3.46, "bonded": "Ru to 4 Ru; C to 3 Ru (×2); O to 1 Ru (×2); C to 1 Ru"}}, "at_the_top": {"bonds_to_the_slab_Å": {"Ru1–Ru(s)": [2.64, 2.75, 2.92], "C22–Ru(s)": [1.93], "C24–Ru(s)": [2.11, 2.48], "O25–Ru(s)": [2.27], "C26–Ru(s)": [2.06], "O27–Ru(s)": [2.35]}, "own_bonds_Å": {"Ru1–C2": 2.32, "Ru1–C4": 2.32, "C2–C4": 1.4, "C4–C6": 1.52, "C6–C9": 1.54, "Ru1–C12": 2.25, "C9–C12": 1.5, "Ru1–C14": 2.28, "C12–C14": 1.4, "C14–C16": 1.52, "C2–C19": 1.51, "Ru1–C22": 2.46, "C22–O23": 1.17, "Ru1–C24": 2.04, "C24–O25": 1.22, "Ru1–C26": 2.04, "C26–O27": 1.21}, "bader_charge_e": -0.47, "bader_charges_e": {"Ru1": 0.59, "C2": -0.08, "C4": -0.09, "C6": 0.05, "C9": 0.06, "C12": -0.09, "C14": -0.09, "C16": 0.05, "C19": 0.05, "C22": 0.78, "O23": -1.09, "C24": 0.58, "O25": -1.09, "C26": 0.63, "O27": -1.09}, "work_function_eV": {"the_layer_alone": 6.06, "with_it": 5.06}, "wavenumbers_cm-1": "72i 48 62 79 87 121 125 141 149 171 195 202 221 230 251 257 271 289 317 330 347 366 378 396 410 425 435 442 463 489 506 553 675 685 778 795 824 831 859 865 885 961 975 984 1008 1010 1059 1093 1156 1171 1177 1214 1228 1247 1287 1292 1327 1333 1366 1372 1424 1430 1443 1466 1473 1490 1550 1592 1862 2906 2912 2949 2956 2972 2986 2998 3005 3038 3054 3085 3094", "to_the_nearest_spectators_Å": ["H15–O(l) 2.33", "H13–O(l) 2.67", "O23–O(l) 2.78"], "structure_Å": "Ru1 0.00 0.00 2.21; C2 -0.99 0.41 4.26; H3 -2.06 0.47 4.04; C4 -0.43 -0.87 4.31; H5 -1.09 -1.71 4.11; C6 0.83 -1.20 5.10; H7 0.74 -2.22 5.49; H8 0.89 -0.54 5.97; C9 2.11 -1.10 4.26; H10 2.99 -0.89 4.89; H11 2.31 -2.07 3.77; C12 2.03 -0.04 3.19; H13 2.74 -0.19 2.37; C14 1.52 1.25 3.35; H15 1.86 1.99 2.62; C16 1.07 1.83 4.68; H17 1.67 1.37 5.48; H18 1.31 2.90 4.69; C19 -0.43 1.63 4.93; H20 -0.64 1.57 6.02; H21 -0.98 2.51 4.56; C22 -2.24 -0.97 1.89; O23 -2.95 -1.11 2.81; C24 0.34 -1.96 1.74; O25 0.13 -3.10 2.10; C26 -0.78 1.84 1.78; O27 -1.31 2.88 2.12; Ru(s) -1.65 -1.11 0.06; Ru(s) 1.07 -1.13 -0.06; Ru(s) -0.24 1.24 -0.11; Ru(s) -0.25 -3.51 -0.10; Ru(s) -1.63 3.50 -0.12; O(l) 3.70 1.94 1.18; O(l) 5.13 -0.38 1.19; O(l) -4.43 -2.78 1.15"}}, "notes": ["On the clean face, the saddle's mode hardly changes the reacting Ru–O distance, so it's mainly another motion, such as a turn, a slide or an approach to the slab.", "Where a top lies below the reactants or the products, the barrier is only the rise to the higher of those."], "notes_on_the_results": {"doubts": ["Ru(cod)(CO)3* has a ligand that touches its Ru only by another atom than the usual C, which is 2.66 Å away.", "Ru(cod)(CO)3* has a ligand that touches its Ru only by another atom than the usual C, which is 2.79 Å away.", "Ru(cod)(CO)3* on the clean face has a ligand that touches its Ru only by another atom than the usual C, which is 2.65 Å away.", "Ru(cod)(CO)3* on the clean face has a ligand that touches its Ru only by another atom than the usual C, which is 2.76 Å away."]}, "run_times": ["a search for a fragment's layers with the learned potential PET-MAD (137 atoms): 3,325 s on 16 vCPUs (AMD EPYC).", "anneals by molecular dynamics, and relaxations with a learned potential, and not DFT (112 atoms): 113 s on one shared H100.", "relaxations with a learned potential, and not DFT (112 atoms): 1 s on one shared H100.", "rev-vdW-DF2 relaxation of a slab in our DFT code, 4 runs (112 atoms): 83 to 99 s each on 16 vCPUs (AMD EPYC).", "rev-vdW-DF2 single point on a slab in our DFT code, with a search for lower electronic states, 4 runs (112 to 139 atoms): 46 to 1,452 s each on 16 vCPUs (AMD EPYC, Intel Xeon).", "a search for a fragment's poses with the learned potential PET-MAD (127 atoms): 1,693 s on 16 vCPUs (Intel Xeon).", "a search for a step's saddles with the learned potential PET-MAD, 3 runs (127 to 139 atoms): 1,681 to 3,168 s each on 16 vCPUs (AMD EPYC, Intel Xeon).", "a search for a fragment's poses among spectators with the learned potential PET-MAD (139 atoms): 1,129 s on 16 vCPUs (AMD EPYC).", "rev-vdW-DF2 search for a saddle and its ends in our DFT code, with the learned potential PET-MAD choosing the steps, 2 runs (139 atoms): 2,054 to 2,722 s each on 16 vCPUs (AMD EPYC, Intel Xeon).", "r²SCAN+rVV10 single point on a slab in our DFT code, with a search for lower electronic states, 2 runs (112 to 139 atoms): 363 to 639 s each on 16 vCPUs (AMD EPYC, Intel Xeon).", "optB88-vdW single point on a slab in our DFT code, with a search for lower electronic states, 2 runs (112 to 139 atoms): 110 to 171 s each on 16 vCPUs (AMD EPYC, Intel Xeon).", "RPBE single point on a slab in our DFT code, with a search for lower electronic states, 2 runs (112 to 139 atoms): 75 to 105 s each on 16 vCPUs (AMD EPYC, Intel Xeon).", "rev-vdW-DF2 force constants of an adsorbate by finite differences in our DFT code, 5 runs (139 atoms): 1,138 to 5,920 s each on 16 vCPUs (AMD EPYC, Intel Xeon)."]}